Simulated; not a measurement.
{"formula": "Mo2Se3S", "space_group": "P-6m2", "property": "Seebeck coefficient against doping and temperature", "of": {"carriers": "holes"}, "method": {"name": "Boltzmann equation at a constant relaxation time, on HSE06's bands with spin–orbit coupling, as our own script fitted them to its levels and r²SCAN's", "program": "The DFT code and BoltzTraP2 26.3.1", "known_error": "In our tests on 16 doped crystals with gaps under 1 eV in r²SCAN, it missed 66 measured coefficients by 20 μV/K in the median, and nine in ten by under 70."}, "notes": ["BoltzTraP2 interpolated the bands from 49 k-points that symmetry leaves distinct, and misses further points near the edges by about 17 meV.", "Each mass is that of one parabolic band with as many holes and the same conductivity or Seebeck coefficient. Those are of the holes alone, and count the undoped crystal's own among them.", "The values without an axis are for grains of all orientations side by side.", "While one sign of carrier conducts, the coefficient depends on how the relaxation time changes with energy, and not on its length. The second set of values has scattering in proportion to the density of states, which in doped crystals missed measurements by more, nearly always falling short, and sometimes had the wrong sign.", "The highest power factor is sought among the dopings of 10¹⁷ to 10²¹ per cm³ that give the coefficient the carriers' own sign, and leave the Fermi level within 0.5 eV of the gap.", "Doping only moves the Fermi level in the static crystal's bands, which is crude at 10²¹ per cm³. Phonon drag and polarons are left out, and whether the crystal can be so doped or so heated isn't calculated."], "caution": "Some of these results are doubtful; see the notes after them.", "structure": {"cell": {"a": 3.27, "c": 25.868}, "sites": [["Mo", "1a", 0, 0, 0], ["Mo", "1b", 0, 0, 0.5], ["Mo", "2h", "1/3", "2/3", 0.2456], ["Se", "2g", 0, 0, 0.1811], ["Se", "2g", 0, 0, 0.3102], ["Se", "2h", "1/3", "2/3", 0.4355], ["S", "2h", "1/3", "2/3", 0.059]], "relaxed_in": "r²SCAN+rVV10", "starting_structure": "a calculated one from the Alexandria database"}, "values": {"seebeck_coefficient_microvolt_per_K": null}, "ground_state": {"method": "r²SCAN+rVV10", "program": "dft", "energy_above_hull_meV_per_atom": 9, "magnetic_order": "none"}, "notes_on_the_results": {"notes": ["The interpolation misses further points near the edges by about 17 meV, which is more than our check allows. So the figures are only a guide, and aren't counted as this crystal's values.", "The bands are r²SCAN's, corrected by a fit to HSE06's own levels at 35 k-points. Near the edges the fit misses a point that is left out of it by about 2 meV, on average.", "The bands have a gap of 0.69 eV, against a gap of 0.42 eV in r²SCAN with spin–orbit coupling. HSE06 was made self-consistent on a thin k-mesh, which can widen a narrow gap by about 0.05 eV.", "Within 0.3 eV of their top, the valence bands have maxima at Γ (one valley), at A (one valley, 0.09 eV lower), at K (2 valleys, 0.11 eV lower), at H (2 valleys, with one spin, 0.13 eV lower) and further off at other points. Valleys with a barrier of under 15 meV between them count as one. Where the coupling parts the spins, a valley that is named for a point may lie beside it.", "In so long a cell, one of the valleys that are listed at Γ and A may be only another's fold along c.", "The undoped crystal's own electrons and holes change the coefficient by 10 μV/K or more up to 10¹⁸ per cm³ at 600 K and up to 10¹⁹ at 900 K, and the second set's often at heavier doping and lower temperature too. Those values hang on the gap, and on giving electrons and holes the same relaxation time.", "The undoped values hang on the gap, and the coefficient above all on the assumption that electrons and holes have the same relaxation time. At 600 K they hold only for a perfect crystal, since a real one's defects can outnumber so few carriers. At 300 K the gap is too wide for the sums to give them.", "The remaining notes are on the crystal's structure and ground state.", "The crystal's relaxation began in space group P3m1 with 12 atoms in the primitive cell, and ended within 0.03 Å of the higher symmetry of space group P-6m2.", "In r²SCAN+rVV10, a gap as narrow as this crystal's is often half the real one, or less."]}, "run_times": {"this_property": ["r²SCAN single point, 2 runs (12 atoms): 7 s (49 k-points) and 17 s (288 k-points) on 4 vCPUs (AMD EPYC).", "r²SCAN single point with band energies (12 atoms, 200 k-points, bands at 79 k-points): 16 s on 16 vCPUs (AMD EPYC).", "r²SCAN single point with band energies (12 atoms, 200 k-points, bands at 27 k-points): 21 s on 4 vCPUs (AMD EPYC).", "r²SCAN+SOC single point with band energies, 5 runs (12 atoms, 162 k-points): from 20 s (bands at 5 k-points) to 47 s (bands at 51 k-points) on 16 vCPUs, summing to 2.5 min.", "Gaussian-process model of a hybrid's correction to the bands, 3 runs: 1 s each on 4 vCPUs, summing to 3 s.", "HSE06+SOC single point with band energies, 4 runs (12 atoms, 25 k-points, light settings): from 1.9 min (bands at 6 k-points) to 2.2 min (bands at 9 k-points) on 32 vCPUs (AMD EPYC), summing to 8.4 min.", "BoltzTraP2, band interpolation and Boltzmann transport (12 atoms, 18 bands, 49 irreducible k-points): 4 s on 4 vCPUs (AMD EPYC).", "BoltzTraP2, band interpolation and search for valleys (12 atoms, 18 bands, 49 irreducible k-points): 3 s on 4 vCPUs (AMD EPYC).", "Together these used 5.3 vCPU-hours."]}}